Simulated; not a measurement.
{"formula": "K2Nd2IrO7", "space_group": "R-3c", "property": "lattice thermal conductivity", "of": {"temperature_K": 300}, "method": {"name": "the phonons' Boltzmann equation with three-phonon, four-phonon and isotope scattering but none by spins, and wave-like tunnelling between branches, on forces from r²SCAN", "program": "Our DFT code, phono3py 4.13 and FourPhonon 1.3, with our own scripts for the force constants", "known_error": "In our test of r²SCAN near 300 K on 44 crystals that are bonded in three dimensions, it lay typically 13% above single crystals' measured values and 50% above polycrystals', and one in ten was off by a factor of 2. None of those was a metal or a magnet, or held hydrogen."}, "notes": ["The crystal is taken as perfectly ordered, and any mixing of its elements on one kind of site, as in a solid solution, would usually lower the conductivity, and greatly if their masses differ widely.", "The conductivity is a mean over directions, for the perfect lattice as it is at 0 K, whether or not that survives to this temperature.", "The force constants were fitted to the forces in 30 randomly displaced supercells, with Born charges found by perturbation theory in our DFT code with PBEsol+U, on the crystal as relaxed in that, with a U of 2.5 eV on Ir.", "The strongest bonds set the cubic forces' share, which says little of a loosely held atom.", "The carriers' medians are weighted by the heat that each mode carries, and that of the free path needn't be the product of the other two. These medians follow whichever modes still carry the heat, so more scattering can raise them.", "Branches are counted from the lowest at each wavevector.", "The phonons' mesh has 243 wavevectors, and a listed mode's share of the heat is that of all its equivalent wavevectors together. The modes nearest Γ also stand for the longer waves that the mesh misses, so their shares, and those of the lowest frequencies, depend on the mesh.", "Tunnelling between branches is in the conductivity, and is left out of the shares of the heat and of the medians.", "The 4f levels of Nd, which scatter phonons and hold heat in a real crystal, are left out.", "An element's sites are numbered in the order in which the structure lists them.", "The heat capacity and the diffusivity too are the vibrations' alone.", "Wavevectors q are in the reciprocal axes of the conventional cell.", "Our tests of these vibrations against measurement had no crystal with a partly filled 4f shell in the core.", "The values leave out spin–orbit coupling.", "The remaining notes are on the crystal's structure and ground state.", "Nd is calculated as trivalent, with its 4f electrons held in the core, so their moment and levels are left out. Its PAW file is pslibrary's, regenerated with an added f projector that was set by agreement with VASP.", "With spin–orbit coupling a gap in r²SCAN is usually too narrow, so it needn't be nearer the real one than the gap without.", "The ground state's values with spin–orbit coupling are our DFT code's without it, plus the changes that VASP finds in r²SCAN, since our DFT code can't add it with our PAW files that hold 4f electrons in the core.", "The magnetic orders were compared without spin–orbit coupling, which is strong on Ir, and can change which is lowest.", "r²SCAN can choose the wrong magnetic order, or give one to a crystal that really has none."], "caution": "The crystal's structure or ground state is in some doubt; see the notes after the results.", "structure": {"cell": {"a": 5.67, "c": 38.152}, "sites": [["K", "12c", 0, 0, 0.0869], ["Nd", "12c", 0, 0, 0.191], ["Ir", "6b", 0, 0, 0], ["O", "6a", 0, 0, 0.25], ["O", "36f", 0.0135, 0.4306, 0.1939]], "relaxed_in": "r²SCAN", "starting_structure": "a calculated one from the Materials Project"}, "values": {"conductivity_W_per_m_K": 2.7, "conductivity_by_axis_W_per_m_K": {"a": 2.4, "b": 2.4, "c": 3.4}, "isotopically_pure_conductivity_W_per_m_K": 2.7, "conductivity_in_100_nm_grains_W_per_m_K": 2.0, "conductivity_by_axis_within_one_100_nm_grain_W_per_m_K": {"a": 1.7, "b": 1.7, "c": 2.4}, "frequency_below_which_heat_is_carried_in_100_nm_grains_cm-1": {"50%": 53, "90%": 150}, "percent_of_heat_by_the_lowest_three_branches_in_100_nm_grains": 53, "lattice_thermal_diffusivity_mm2_per_s": 1.2, "isochoric_heat_capacity_MJ_per_m3_K": 2.31, "heat_carriers": {"median_free_path_nm": 38, "median_speed_km_per_s": 2.3, "median_lifetime_ps": 12, "percent_of_heat_capacity_that_carries_half_the_heat": 0.5}, "frequency_below_which_heat_is_carried_cm-1": {"50%": 46, "90%": 123}, "percent_of_heat_by_frequency_cm-1": {"0 to 20": 7, "20 to 40": 39, "40 to 60": 29, "60 to 80": 10, "80 to 100": 2, "100 to 120": 3, "120 to 140": 3, "140 to 160": 1, "160 to 180": 1, "over 180": 5}, "percent_of_heat_by_branch": {"1": 23, "2": 22, "3": 16, "4": 8, "5": 16, "6": 1, "7 to 72": 15}, "modes_that_carry_the_most_heat": [{"branch": 3, "at": "q = (1/9, 0, 0)", "equivalent_wavevectors": 6, "frequency_cm-1": 32, "speed_km_per_s": 3.9, "lifetime_ps": 29, "percent_of_heat": 8.8}, {"branch": 1, "at": "q = (1/9, 0, 0)", "equivalent_wavevectors": 6, "frequency_cm-1": 17, "speed_km_per_s": 2.3, "lifetime_ps": 65, "percent_of_heat": 6.6}, {"branch": 5, "at": "q = (0, 1/9, 1)", "equivalent_wavevectors": 6, "frequency_cm-1": 56, "speed_km_per_s": 4.5, "lifetime_ps": 10, "percent_of_heat": 4.1}, {"branch": 2, "at": "q = (1/9, 0, 0)", "equivalent_wavevectors": 6, "frequency_cm-1": 20, "speed_km_per_s": 2.6, "lifetime_ps": 31, "percent_of_heat": 4.1}, {"branch": 5, "at": "q = (1/9, 0, 1)", "equivalent_wavevectors": 6, "frequency_cm-1": 56, "speed_km_per_s": 4.5, "lifetime_ps": 8.9, "percent_of_heat": 3.5}, {"branch": 1, "at": "q = (0, 1/9, 1)", "equivalent_wavevectors": 6, "frequency_cm-1": 29, "speed_km_per_s": 2.4, "lifetime_ps": 30, "percent_of_heat": 3.4}, {"branch": 2, "at": "q = (1/9, 0, 1)", "equivalent_wavevectors": 6, "frequency_cm-1": 30, "speed_km_per_s": 2.5, "lifetime_ps": 27, "percent_of_heat": 3.4}, {"branch": 5, "at": "q = (0, 0, 1)", "equivalent_wavevectors": 2, "frequency_cm-1": 47, "speed_km_per_s": 5.1, "lifetime_ps": 14, "percent_of_heat": 3.3}], "heat_capacity_weighted_anharmonic_linewidth_percent_of_frequency": 3.6, "cubic_forces_at_classical_thermal_displacements_percent_of_harmonic": 16, "four_phonon_percent_of_heat_carrying_phonons_scattering": 12, "tunnelling_percent_of_conductivity": 11}, "ground_state": {"method": "r²SCAN", "program": "our DFT code", "energy_above_hull_meV_per_atom": 0, "magnetic_order_without_4f_moments": "antiferromagnetic"}, "notes_on_the_results": {"notes": ["The forces are those of the antiferromagnetic state that was calculated, at 0 K. Its spins then have less symmetry than the crystal, so the fit averages the force constants over their domains, and misses the harmonic forces by 0.7%. Heat that the spins carry is left out, and so is their scattering of phonons. That scattering would lower the lattice's part, above all where the spins are disordered. In our test at 300 K, MnF₂, MnO and MnTe, and NiO and Fe₂O₃ with a U, came out at 0.7 to 1.4 times their measured conductivities, but Cr₂O₃ at 3.4 times.", "The conductivity would be 12% higher without four-phonon scattering, and unchanged in the relaxation-time approximation.", "Our own correction for the longest sound waves, which phono3py's mesh samples poorly, gives 17% of the conductivity.", "The grains' walls are taken to scatter every phonon. The conductivity in grains includes 0.30 W/(m K) of tunnelling, which was calculated again with the walls' scattering added to the modes' widths. The values by axis within one grain include tunnelling.", "Tunnelling isn't calculated again for the mean values without four-phonon scattering and with one isotope of each element, but is held at 0.30 W/(m K).", "By the fitted force constants, the lowest optical mode at Γ is 53 cm⁻¹, moving the atoms mostly perpendicular to c, with 48% of its kinetic energy on Nd, 36% on Ir and 16% on O (16% on O2); and the lowest mode of the waves that double the cell, at q = (0, 0, 3/2), is 34 cm⁻¹, moving the atoms mostly perpendicular to c, with 44% of its kinetic energy on Nd, 31% on Ir and 16% on O (15% on O2). Under 40 cm⁻¹ the fit can be off by tens of cm⁻¹, and can hide a weak instability. A mode can be low because its atoms are heavy, so these shares needn't show which atom is held most loosely.", "A separate calculation of its harmonic spectrum, by frozen waves, found no imaginary mode at its own wavevectors.", "The remaining notes are on the crystal's structure and ground state.", "The ground state's band edges weren't searched for again with spin–orbit coupling, so its gap with that may be too wide.", "Without a U, the gap in r²SCAN of a compound with moments on an open d shell can be several times too narrow."]}, "run_times": {"this_property": ["Drawing of randomly displaced supercells: 2 s on 4 vCPUs (AMD EPYC).", "Our DFT code, r²SCAN single point, 34 runs (spin-polarised): from 48 s (144 atoms, 3 k-points) to 8.3 min (240 atoms, 12 k-points) on 16 vCPUs, summing to 89 min.", "Our DFT code, PBEsol+U single point, 3 runs (48 atoms, spin-polarised): from 31 s (18 k-points) to 78 s (64 k-points) on 16 vCPUs (AMD EPYC), summing to 2.8 min.", "Our DFT code, PBEsol+U relaxation (48 atoms, 30 k-points, spin-polarised, 6 steps): 4.3 min on 16 vCPUs (AMD EPYC).", "Our DFT code, PBEsol+U single point with band energies, 2 runs (48 atoms, 60 k-points, spin-polarised): 1.9 min (bands at 48 k-points) and 3.5 min (bands at 76 k-points) on 16 vCPUs (AMD EPYC).", "Our DFT code, PBEsol+U DFPT permittivity and Born charges with their ground state (48 atoms, 36 k-points, 144-point k-mesh for the field's response in a reduced basis, spin-polarised): 16 min on 32 vCPUs (AMD EPYC).", "phono3py and FourPhonon, phonon Boltzmann transport with three-phonon scattering and randomly sampled four-phonon processes, after a fit of force constants to given forces (24 atoms, 243 three-phonon q-points): 3.9 min on 16 vCPUs (Intel Xeon).", "Together these used 37 vCPU-hours."]}}